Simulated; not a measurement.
{"formula": "Ba2OSe", "space_group": "Pmn2_1", "property": "point defect", "of": {"defect": "Ba vacancy", "site": ["Ba", "2a", 0, 0.07, 0]}, "method": {"name": "HSE06 supercell at one k-point, with the atoms held where r²SCAN+rVV10 left them after a search in PBEsol, and corrected for its size", "program": "VASP 6.6.1, with our DFT code for the band gap and the permittivities, and pydefect 0.10.1 for the correction", "known_error": "This sort of defect wasn't checked systematically, but donors' levels deeper than 0.1 eV were 0.3 eV from measured ones on average, and anion vacancies' 0.5 eV; it binds localised holes less deeply than our study in r²SCAN, by up to 2 eV in the widest gaps."}, "notes": ["Charges from +2 to −2 were calculated, in a supercell of 48 atoms whose images lie 10.7 Å apart. There, at one mean-value k-point, away from Γ, VASP relaxed 23 defect structures with PBEsol, and then, with r²SCAN+rVV10, the best at each charge that the defect held. A relaxation stops, often at its first step in the second functional, once it is predicted to gain under 4 meV more in the first or 8 meV in the second, and that gain is counted. One that runs out of steps may have up to 50 meV left. The size correction (after Kumagai and Oba) uses a static permittivity of 13 to 22 by axis. Of two sites it is on the one that is lowest at a charge of −2, by 0.40 eV in PBEsol. Its other charges were started only there, and on another site its levels may differ.", "VASP then ran HSE06 on six of the defect's structures and on the perfect cell, with the atoms held. Those are the states that were stable in r²SCAN or might become so, and the hybrid hasn't tested any other charge. The valence-band top is the perfect cell's highest level, moved by r²SCAN's step from its k-point to the true top, and the gap of 2.9 eV is HSE06's by our DFT code.", "At a charge of 0 or above, the vacancy's holes can bond the anions around it in many ways. So further starting structures brought those anions together, or moved one towards the empty site. The most promising new structures, if any, were also relaxed in r²SCAN+rVV10, and count where it finds them clearly lower. A still lower one isn't ruled out.", "Only the nearest neighbours are listed, so longer bonds may be left out.", "The remaining notes are on the crystal's structure and ground state.", "The gap in r²SCAN+rVV10 is typically 20 to 30% too narrow, by our tests."], "caution": "Some of these results are doubtful; see the notes after them.", "structure": {"cell": {"a": 4.107, "b": 8.483, "c": 6.553}, "sites": [["Ba", "2a", 0, 0.07, 0], ["Ba", "2a", 0, 0.6508, 0.0856], ["O", "2a", 0, 0.1251, 0.6207], ["Se", "2a", 0, 0.6479, 0.5933]], "relaxed_in": "r²SCAN+rVV10", "starting_structure": "a calculated one from the Open Quantum Materials Database"}, "values": {"host_band_gap_eV": 2.9, "stable_charges": [2, 0, -2], "transition_levels": [{"charges": "+2/0", "above_valence_band_eV": 0.41, "below_conduction_band_eV": 2.49}, {"charges": "0/-2", "above_valence_band_eV": 0.92, "below_conduction_band_eV": 1.98}]}, "ground_state": {"method": "r²SCAN+rVV10", "program": "our DFT code", "energy_above_hull_meV_per_atom": 104, "magnetic_order": "none"}, "notes_on_the_results": {"notes": ["As the Fermi level rises through the gap, the defect's charge goes from +2 to 0, then −2. (+2/0) lies 0.41 eV above the valence-band top and 2.49 eV below the conduction-band bottom. It takes more than one electron at once (negative U), and there the charge +1 lies 0.30 eV higher. (0/−2) lies 0.92 eV above the valence-band top and 1.98 eV below the conduction-band bottom. It takes more than one electron at once (negative U), and there the charge −1 lies 0.22 eV higher.", "Counting from the valence-band top, the study from r²SCAN+rVV10's energies, in the same gap, has (+2/0) at 0.34 eV; (0/−1) unsettled at 0.72 eV; (−1/−2) at 0.98 eV. That study's energy at a charge of −1 isn't plain r²SCAN's, whose self-interaction tends to spread a carrier. The trapped hole's energy is taken from its orbital, as calculated in the same structure without that carrier.", "At a charge of −2, its 3 nearest O (at first 2.53 to 2.75 Å away) move by 0.3 to 0.8 Å outwards. At a charge of 0, its 3 nearest O (at first 2.53 to 2.75 Å away) move by 0.3 to 0.9 Å outwards, and two Se have formed a bond of 2.40 Å. At a charge of +2, one Se atom nearby moves 3.0 Å, into the empty site, and then has 1 O at 1.82 Å and 1 Se at 2.41 Å.", "With self-interaction taken out, the study in r²SCAN traps a hole 0.98 eV from the valence-band top, at a charge of −1. Methods can differ by half an eV or more on such a carrier, even on one structure.", "HSE06 often makes so wide a gap too narrow, by a few tenths of an eV or, in the widest, by over 2 eV, so levels may lie further from one edge or both than is given, and one just inside the true gap may be missed.", "The remaining notes are on the crystal's structure and ground state.", "Another structure of this formula, one built by analogy with a form of Ba₂OTe, in space group P4/nmm, lies 75 meV per atom below the crystal."]}, "run_times": {"this_property": ["Our DFT code, r²SCAN single point, 2 runs (8 atoms): 15 s (54 k-points) and 27 s (168 k-points) on 4 vCPUs (Intel Xeon).", "Our DFT code, r²SCAN single point with band energies, 3 runs (8 atoms): from 15 s (54 k-points, bands at 4 k-points) to 45 s (54 k-points, bands at 84 k-points) on 4 vCPUs (Intel Xeon), summing to 77 s.", "Our DFT code, HSE06 single point with band energies (8 atoms, 54 k-points, bands at 4 k-points): 80 s on 16 vCPUs (Intel Xeon).", "Our DFT code, r²SCAN DFPT Γ-point phonons, permittivity and Born charges with their ground state (8 atoms, 72 k-points, further k-points of its own for the field's response): 55 s on 16 vCPUs (Intel Xeon).", "pydefect, finite-size charge corrections, 30 runs: 1 to 5 s each on 4 vCPUs, summing to 67 s.", "Its runs, timed or not, include those on the perfect crystal, and the semilocal search for the defect's structures."]}}